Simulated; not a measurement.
{"formula": "RbAgO", "space_group": "I4/mmm", "property": "lattice thermal conductivity", "of": {"temperature_K": 600}, "method": {"name": "the phonons' Boltzmann equation with three-phonon, four-phonon and isotope scattering, and wave-like tunnelling between branches, on forces from r²SCAN", "program": "The DFT code, phono3py 4.13 and FourPhonon 1.3, with our own scripts for the force constants", "known_error": "In our tests near 300 K, some in PBEsol, crystals that were too anharmonic for this method or had imaginary modes came out at 0.3 to 4 times the measured value."}, "notes": ["Wavevectors q are in the reciprocal axes of the conventional cell.", "The remaining notes are on the crystal's structure and ground state.", "r²SCAN puts Cu's and Ag's filled d levels too high, so such a compound's gap is typically 0.8 to 1.5 eV too narrow, and can close."], "caution": "Some of these results are doubtful; see the notes after them.", "values": {"conductivity_W_per_m_K": null}, "structure": {"cell": {"a": 10.043, "c": 5.794}, "sites": [["Rb", "8i", 0.3144, 0, 0], ["Ag", "8h", 0.3549, 0.3549, 0], ["O", "8j", 0.2111, 0.5, 0]], "relaxed_in": "r²SCAN", "starting_structure": "a measured one from the Crystallography Open Database"}, "ground_state": {"method": "r²SCAN", "program": "dft", "energy_above_hull_meV_per_atom": 0, "magnetic_order": "none"}, "notes_on_the_results": {"notes": ["The conductivity isn't settled, since in displacements as large as thermal motion's at 600 K the cubic forces are 36.1% of the harmonic ones, and we trust force constants of the lattice at rest only up to 30%. Its phonons' widths are on average 7.1% of their frequencies. The fitted force constants give no imaginary phonon.", "The solution itself came to 1.00 W/(m K), as a mean over directions. That and the figures below may be far off, and count as no values. In our tests, crystals that were too anharmonic mostly came out at 0.4 to 0.9 times their measured conductivities, but CuI at 4 times. The force constants were fitted to the forces in 76 randomly displaced supercells, with Born charges found by perturbation theory with r²SCAN.", "By direction, the solution came to 1.03 W/(m K) in the plane of a and b, and 0.94 along c.", "The heat capacity is 1.65 MJ/(m³ K). In displacements as large as classical thermal motion's, the cubic forces are 36% of the harmonic ones. The strongest bonds set that figure, which says little of a loosely held atom. Over all the modes, most of which carry little heat, the phonons' widths are on average 7.1% of their frequencies, and would be 4.4% without four-phonon scattering. Four-phonon collisions make 16% of the scattering of those that carry the heat.", "Half of the heat is carried by phonons below 31 cm⁻¹, and nine tenths below 71, in a spectrum that reaches 540 and whose widest gap runs from 281 to 437. Half is carried by free paths of over 10 nm, in modes that hold 1.5% of the heat capacity. Half is carried by phonons that are faster than 1.4 km/s, and half by those that live longer than 6.1 ps. These medians follow whichever modes still carry the heat, so more scattering can raise them.", "By frequency, in steps of 10 cm⁻¹ from zero, the shares of the heat are 8, 16, 23, 20, 10, 8, 5, 3 and 3%, with 5% above 90. By branch, counted from the lowest at each wavevector, the first 6 carry 30, 22, 21, 6, 4 and 3%, and the other 30 together 14%.", "These are the 8 modes with the largest shares of the heat on this mesh of 550 wavevectors, each with its number of equivalent wavevectors, its frequency, speed and lifetime, and their joint share: branch 3 at q = (1/5, 0, 1/11), ×8, 24 cm⁻¹, 2.8 km/s, 14 ps, 4.4%; branch 1 at q = (1/5, 0, 0), ×4, 8 cm⁻¹, 1.2 km/s, 95 ps, 3.9%; branch 3 at q = (1/5, 0, 0), ×4, 21 cm⁻¹, 3.1 km/s, 15 ps, 3.7%; branch 2 at q = (0, 0, 1/11), ×2, 6 cm⁻¹, 1.2 km/s, 160 ps, 2.1%; branch 1 at q = (0, 0, 1/11), ×2, 6 cm⁻¹, 1.2 km/s, 160 ps, 2.1%; branch 1 at q = (1/5, 1/5, 1/11), ×8, 17 cm⁻¹, 1.6 km/s, 23 ps, 2.1%; branch 3 at q = (1/5, 1/5, 1/11), ×8, 32 cm⁻¹, 2.9 km/s, 5.8 ps, 1.8%; branch 1 at q = (1/5, 0, 1/11), ×8, 14 cm⁻¹, 1.7 km/s, 14 ps, 1.7%. The modes nearest Γ also stand for the longer waves that the mesh misses, so their shares, and those of the lowest frequencies, depend on the mesh. The four-phonon rates are sampled at random, so the lifetime and share of a mode that is scattered mostly that way can be far off.", "It would be 18% higher without four-phonon scattering, the same with one isotope of each element, and the same by relaxation times, which treat every collision as resisting the flow. Tunnelling between modes gives 20% of it, or 0.20 W/(m K), which is left out of the shares of the heat above. Our own correction for the longest sound waves, which phono3py's mesh samples poorly, gives 9% of the conductivity. In grains of 100 nm, whose walls scatter every phonon, it is 0.86 W/(m K), or 86% as much. That includes 0.20 W/(m K) of tunnelling, which was calculated again with the walls' scattering added to the modes' widths. Of the heat in those grains, tunnelling aside, half is carried below 36 cm⁻¹ and nine tenths below 76, and the lowest three branches carry 69%. With tunnelling, the conductivity within such a grain is 0.90 W/(m K) along a, 0.90 along b and 0.79 along c. Tunnelling isn't calculated again for the mean values without four-phonon scattering and with one isotope of each element, but is held at 0.20 W/(m K).", "By the fitted force constants, the lowest optical mode at Γ is 41 cm⁻¹, moving the atoms mostly along c, with 60% of its kinetic energy on Ag and 31% on Rb; and the lowest mode of the waves that double the cell, at q = (1/2, 1/2, 0), is 25 cm⁻¹, moving the atoms mostly along c, with 48% of its kinetic energy on Rb, 41% on Ag and 10% on O. Under 40 cm⁻¹ the fit can be off by tens of cm⁻¹, and can hide a weak instability. A mode can be low because its atoms are heavy, so these shares needn't show which atom is held most loosely.", "At 600 K its phonons are strongly damped. Heat then also shifts their frequencies, which is left out, and can change the value by a third or more.", "A separate calculation of its harmonic spectrum, by frozen waves, found no imaginary mode at its own wavevectors."]}, "run_times": {"this_property": ["Drawing of randomly displaced supercells: 1 s on 4 vCPUs (AMD EPYC).", "r²SCAN single point, 72 runs: from 9 s (36 atoms, 9 k-points) to 33 s (60 atoms, 2×2×2 k-mesh) on 16 vCPUs, summing to 20 min.", "r²SCAN single point, 8 runs (36 atoms): from 24 s (6 k-points) to 33 s (2×2×2 k-mesh) on 4 vCPUs (AMD EPYC), summing to 3.5 min.", "r²SCAN DFPT permittivity and Born charges with their ground state (12 atoms, 48 k-points, further k-points of its own for the field's response): 15 s on 16 vCPUs (AMD EPYC).", "phono3py and FourPhonon, phonon Boltzmann transport with three-phonon scattering and randomly sampled four-phonon processes, after a fit of force constants to given forces (12 atoms, 550 three-phonon q-points): 2.1 min on 16 vCPUs (Intel Xeon).", "Together these used 6.2 vCPU-hours."]}}